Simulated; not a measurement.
{"formula": "Pt4Cu3Ga2", "space_group": "C2/m", "property": "relaxed structure and formation energy", "method": {"name": "r²SCAN", "program": "our DFT code", "known_error": "On alloys and other crystals with few anions or none in our tests, it missed measured formation enthalpies by 0.05 eV per atom and volumes by 1.5% on average. Its competing phases and elements may have used any of our builds. Put on one zero, their energies agreed within 0.13 meV per atom in nine of ten, but about one magnetic run in fifty ended in another state."}, "notes": ["A learned potential took the relaxation's first steps, and DFT finished it. No distortion of lower symmetry was looked for, except any that an order of spins or orbitals brings, so the crystal may be unstable against one.", "The values with spin–orbit coupling rest on a further run, with no atom moved. All the others leave it out. In our tests on six compounds, our DFT code and VASP differed by 0.01 eV per atom on average in the coupling's effect on the formation energy.", "The hull is built from a list of measured and predicted phases of these elements, in the same method. Most of those were relaxed by a learned potential and then loosely by DFT, which in a few left the potential's cell as it was.", "In our tests the cohesive energies of 22 transition metals missed by 0.4 eV per atom on average, and a compound carries its elements' errors in proportion.", "The states at the Fermi level are averaged over about 0.1 eV.", "A label such as Pt1 counts that element's sites, in the structure's order.", "The formation energy is relative to fcc Pt, fcc Cu and α-Ga.", "Our list of phases has no other structure of this formula, so none was compared."], "values": {"formation_energy_eV_per_atom": -0.421, "energy_above_hull_meV_per_atom": 47, "cohesive_energy_eV_per_atom": 4.87, "band_gap_eV": 0.0, "states_at_fermi_level_per_eV_per_atom": 0.24, "unenhanced_sommerfeld_coefficient_mJ_per_K2_per_mol_of_atoms": 0.57, "density_g_per_cm3": 14.91, "volume_Å3_per_atom": 13.74, "magnetic_order": "none", "formation_energy_with_spin_orbit_eV_per_atom": -0.395, "band_gap_with_spin_orbit_eV": 0.0, "states_at_fermi_level_with_spin_orbit_per_eV_per_atom": 0.26, "dimensions_of_bonding": 3, "is_polar": false, "nearest_neighbours_Å": {"Cu–Cu": 2.49, "Cu–Ga": 2.53, "Pt–Ga": 2.57, "Pt–Cu": 2.6}, "neighbours": {"Pt1": "3 Ga (2 at 2.57 and 1 at 2.63 Å), 6 Cu at 2.62 to 2.80 Å and 3 Pt (1 at 2.78 and 2 at 2.87 Å)", "Pt2": "4 Ga (2 at 2.58, 1 at 2.65 and 1 at 2.68 Å), 4 Cu (1 at 2.60, 2 at 2.62 and 1 at 2.81 Å) and 4 Pt at 2.87 Å", "Cu1": "8 Pt (2 at 2.60 and 6 at 2.62 Å) and 4 Ga at 2.89 Å", "Cu2": "3 Cu (1 at 2.49 and 2 at 2.54 Å), 3 Ga (1 at 2.53 and 2 at 2.99 Å) and 6 Pt at 2.68 to 2.81 Å", "Ga": "5 Cu (1 at 2.53, 2 at 2.89 and 2 at 2.99 Å) and 7 Pt at 2.57 to 2.68 Å"}, "lowest_mixture_of_other_formulas": [{"formula": "Pt2CuGa", "space_group": "I4/mmm", "share_of_atoms": 0.778, "formation_energy_eV_per_atom": -0.521, "structure_is_from": "OQMD"}, {"formula": "Pt2Cu5Ga", "space_group": "Pbam", "share_of_atoms": 0.222, "formation_energy_eV_per_atom": -0.285, "structure_is_from": "Alexandria"}], "energy_above_that_mixture_meV_per_atom": 47}, "structure": {"cell": {"a": 7.724, "b": 4.022, "c": 8.023, "beta": 97.04}, "sites": [["Pt", "4i", 0.0035, 0, 0.327], ["Pt", "4i", 0.3298, 0, 0.1121], ["Cu", "2a", 0, 0, 0], ["Cu", "4i", 0.3388, 0, 0.4634], ["Ga", "4i", 0.3321, 0, 0.778]], "relaxed_in": "r²SCAN", "before_relaxation": {"source": "a calculated one from the Alexandria database", "space_group": "C2/m", "cell": {"a": 7.855, "b": 4.057, "c": 8.107, "beta": 97.6}, "sites": [["Pt", "4i", 0.0032, 0, 0.327], ["Pt", "4i", 0.3293, 0, 0.1128], ["Cu", "2a", 0, 0, 0], ["Cu", "4i", 0.339, 0, 0.4632], ["Ga", "4i", 0.3327, 0, 0.7788]]}}, "notes_on_the_results": {"notes": ["No lower state came from starting with parallel spins."]}, "run_times": {"relaxation_and_ground_state": ["The learned potential PET-MAD, first guess at the structure, which DFT may not use (9 atoms): 12 s on 4 vCPUs (AMD EPYC).", "Our DFT code, r²SCAN single point, 2 runs (9 atoms): 13 s (72 k-points, spin-polarised) and 17 s (288 k-points, light settings) on 4 vCPUs (AMD EPYC).", "Our DFT code, r²SCAN single point, 3 runs (9 atoms): from 8 s (288 k-points, spin-polarised, light settings) to 11 s (720 k-points) on 16 vCPUs (AMD EPYC), summing to 29 s.", "Our DFT code, r²SCAN relaxation, 2 runs (9 atoms): 13 s (300 k-points, 6 steps) and 26 s (720 k-points, 5 steps) on 16 vCPUs (AMD EPYC).", "Our DFT code, r²SCAN single point with band energies (9 atoms, 384 k-points, bands at 482 k-points): 17 s on 16 vCPUs (AMD EPYC).", "Our DFT code, r²SCAN single point with density of states (9 atoms, 147 k-points, 1,176-point k-mesh for the density of states): 12 s on 16 vCPUs (AMD EPYC).", "Our DFT code, r²SCAN+SOC single point with density of states (9 atoms, 147 k-points, 1,176-point k-mesh for the density of states): 34 s on 16 vCPUs (AMD EPYC).", "Together these used 38 vCPU-minutes."]}}